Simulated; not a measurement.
{"formula": "Rb2PdC2", "space_group": "P-3m1", "property": "phonon spectrum", "method": {"name": "harmonic phonons by finite displacements in r²SCAN", "program": "The DFT code for the forces and phonopy 4.13 for the interpolation, with our own scripts for the force constants and sums", "known_error": "In our tests of r²SCAN on insulators without moments, the highest optical frequency at Γ, without any longitudinal shift, was typically 1.3% from the measured one (91 crystals) and the entropy at 298 K 1.2% (62), with nine in ten within about 6 and 4%, but one soft polar mode was 30% too low."}, "notes": ["The force constants are from frozen waves at 4 distinct wavevectors, on a superlattice that is at least 10 Å across.", "The LO–TO splitting is from Born charges and ε∞ found by perturbation theory with r²SCAN.", "The sums over the modes are given whether or not the crystal survives to each temperature, and leave out anharmonicity and thermal expansion.", "An instability between the calculated wavevectors could be missed, as could a weak one to a uniform strain.", "The Debye temperature is that of a Debye spectrum with the same mean frequency, and can lie far from the usual one, which rests on the sound waves.", "Wavevectors q are in the reciprocal axes of the conventional cell.", "The remaining notes are on the crystal's structure and ground state.", "In an intermetallic compound, boride, carbide or silicide of a transition metal, the gap in r²SCAN can be too wide as well as too narrow."], "caution": "Some of these results are doubtful; see the notes after them.", "structure": {"cell": {"a": 5.386, "c": 5.267}, "sites": [["Rb", "2d", "1/3", "2/3", 0.2834], ["Pd", "1a", 0, 0, 0], ["C", "2c", 0, 0, 0.3801]], "relaxed_in": "r²SCAN", "starting_structure": "a measured one from the Crystallography Open Database"}, "values": {"has_imaginary_modes": false, "highest_frequency_cm-1": 1863, "optical_frequencies_at_gamma_cm-1": [39, 62, 85, 85, 100, 100, 307, 307, 363, 363, 508, 1863], "frequencies_at_zone_boundary_cm-1": {"M": [28, 40, 44, 48, 64, 80, 94, 103, 107, 306, 315, 362, 363, 507, 1863], "L": [40, 43, 43, 67, 77, 90, 95, 96, 188, 201, 222, 466, 466, 570, 1838], "A": [44, 44, 52, 52, 58, 63, 101, 101, 191, 191, 223, 466, 466, 570, 1845]}, "dispersion_cm-1": {"(ζ, 0, 0)": {"ζ = 0": [0, 0, 0, 39, 62, 85, 85, 100, 126, 307, 320, 363, 363, 508, 1863], "ζ = 1/8*": [10, 15, 29, 39, 61, 81, 84, 102, 125, 307, 319, 363, 363, 508, 1863], "ζ = 1/4*": [19, 28, 38, 56, 57, 75, 82, 105, 120, 306, 318, 363, 363, 508, 1863], "ζ = 3/8*": [26, 39, 39, 52, 68, 78, 81, 106, 112, 306, 316, 363, 363, 507, 1863], "ζ = 1/2": [28, 40, 44, 48, 64, 80, 94, 103, 107, 306, 315, 362, 363, 507, 1863]}, "(ζ, ζ, 0)": {"ζ = 0": [0, 0, 0, 39, 62, 85, 85, 100, 126, 307, 320, 363, 363, 508, 1863], "ζ = 1/6*": [20, 35, 39, 55, 62, 75, 81, 104, 119, 307, 317, 363, 363, 508, 1863], "ζ = 1/4*": [26, 38, 49, 54, 70, 77, 85, 102, 110, 308, 314, 363, 363, 507, 1863], "ζ = 1/3*": [27, 43, 43, 67, 71, 71, 97, 97, 103, 310, 310, 363, 363, 507, 1863], "ζ = 1/2": [28, 40, 44, 48, 64, 80, 94, 103, 107, 306, 315, 362, 363, 507, 1863]}, "(0, 0, ζ)": {"ζ = 0": [0, 0, 0, 62, 64, 85, 85, 100, 100, 307, 307, 363, 363, 510, 1863], "ζ = 1/8": [9, 9, 39, 62, 82, 82, 101, 101, 105, 273, 273, 395, 395, 519, 1860], "ζ = 1/4*": [11, 11, 48, 63, 76, 76, 100, 100, 170, 233, 233, 430, 430, 538, 1854], "ζ = 3/8*": [28, 28, 55, 64, 65, 65, 101, 101, 202, 202, 211, 457, 457, 560, 1847], "ζ = 1/2": [44, 44, 52, 52, 58, 63, 101, 101, 191, 191, 223, 466, 466, 570, 1845]}}, "density_of_states": {"bin_width_cm-1": 100, "percent_of_modes": [47, 13, 12, 6, 9, 7, 0, 0, 0, 0, 0, 0, 0, 0, 0, 0, 0, 0, 7]}, "mean_frequency_cm-1": 295, "mean_frequency_by_element_cm-1": {"Rb": 69, "Pd": 125, "C": 606}, "debye_temperature_of_the_mean_frequency_K": 566, "widest_gap_cm-1": 1267, "branch_groups": [{"branches": 11, "range_cm-1": [0, 320], "kinetic_energy_percent": {"Rb": 55, "Pd": 26, "C": 20}}, {"branches": 2, "range_cm-1": [362, 466], "kinetic_energy_percent": {"C": 97}}, {"branches": 1, "range_cm-1": [507, 570], "kinetic_energy_percent": {"C": 91}}, {"branches": 1, "range_cm-1": [1837, 1863], "kinetic_energy_percent": {"C": 100}}], "zero_point_energy_meV_per_atom": 54.8, "vibrational_free_energy_meV_per_atom": {"50 K": 53, "100 K": 47, "200 K": 23, "298 K": -11, "600 K": -152, "1000 K": -395}, "vibrational_entropy_J_per_K_mol_atoms": {"50 K": 7.9, "100 K": 16.7, "200 K": 28.6, "298 K": 36.7, "600 K": 52.1, "1000 K": 64.2}, "isochoric_heat_capacity_J_per_K_mol_atoms": {"50 K": 10.3, "100 K": 15.0, "200 K": 19.2, "298 K": 21.1, "600 K": 23.0, "1000 K": 24.0}, "isochoric_specific_heat_at_298_K_J_per_g_K": 0.35, "mean_on_site_force_constant_N_per_m": {"Rb": 28, "Pd": 165, "C": 490}, "rms_displacement_along_one_axis_at_298_K_Å": null, "rms_displacement_along_one_axis_at_0_K_Å": null, "rms_displacement_by_axis_at_298_K_Å": null}, "measured": ["The measured highest zone-centre phonon that isn't an LO mode is 1842 cm⁻¹, the C–C stretch (quoted by Billetter, thesis, 2010).", "A measured frequency includes anharmonicity, which a harmonic one leaves out, and a mode that the measurement doesn't see can lie higher."], "ground_state": {"method": "r²SCAN", "program": "dft", "energy_above_hull_meV_per_atom": 0, "magnetic_order": "none"}, "notes_on_the_results": {"notes": ["No mode is imaginary at the wavevectors that were calculated. Between them the interpolation dips to 5i cm⁻¹ in a few modes, which is probably its own error. Calculated directly at q = (0, 0, 1/8), where it gave 4i, the lowest mode is 9 cm⁻¹.", "The optical frequencies at Γ are without the shift of the longitudinal modes, which takes none above the highest.", "The zone's boundary is listed only where a wave doubles the cell. The softest mode there has 79% of its kinetic energy on Pd and 18% on C, and moves the atoms mostly along c.", "The displacements are unsettled and may be far off, and the sums at 50 to 200 K are less sure than the rest, since they rest on the longest waves, which the interpolation makes too soft.", "The dispersion's lines are in the reciprocal axes of the conventional cell, and run from Γ up to the wave that doubles the primitive cell. A point with * is interpolated, which is least sure for the lowest branches, and can make a real mode imaginary. At ζ = 0 the longitudinal modes have their shift for that direction. Here the interpolation may well make the lowest modes too soft."]}, "run_times": {"this_property": ["r²SCAN single point, 23 runs: from 9 s (5 atoms, 6×6×6 k-mesh) to 35 s (10 atoms, 108 k-points) on 4 vCPUs (AMD EPYC), summing to 9.7 min.", "r²SCAN single point, 3 runs (40 atoms, 36 k-points): 35 to 43 s each on 16 vCPUs (AMD EPYC), summing to 2.0 min.", "r²SCAN DFPT permittivity and Born charges with their ground state (5 atoms, 5×5×5 k-mesh, 8×8×8 k-mesh for the density and further k-points of its own for the field's response): 55 s on 4 vCPUs (AMD EPYC).", "phonopy, phonon spectrum and thermal properties from given force constants (5 atoms): 2 s on 4 vCPUs (AMD EPYC).", "phonopy, phonon density of states from given force constants (5 atoms): 2 s on 4 vCPUs (AMD EPYC).", "phonopy, phonon dispersion from given force constants (5 atoms): 1 s on 4 vCPUs (AMD EPYC).", "Together these used 75 vCPU-minutes."]}}